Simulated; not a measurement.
{"formula": "RbMoBr6", "space_group": "C2/c", "property": "lattice thermal conductivity", "of": {"temperature_K": 600}, "method": {"name": "the phonons' Boltzmann equation with three-phonon, four-phonon and isotope scattering but none by spins, and wave-like tunnelling between branches, on forces from r²SCAN+U+rVV10", "program": "The DFT code, phono3py 4.13 and FourPhonon 1.3, with our own scripts for the force constants", "known_error": "In our tests near 300 K, some in PBEsol, crystals that were too anharmonic for this method or had imaginary modes came out at 0.3 to 4 times the measured value."}, "notes": ["The crystal is taken as perfectly ordered, and any mixing of its elements on one kind of site, as in a solid solution, would usually lower the conductivity, and greatly if their masses differ widely.", "The forces are those of the ferromagnetic state that was calculated, at 0 K. Heat that the spins carry is left out, and so is their scattering of phonons. That scattering would lower the lattice's part, above all where the spins are disordered. In our test at 300 K, MnF₂, MnO and MnTe, and NiO and Fe₂O₃ with a U, came out at 0.7 to 1.4 times their measured conductivities, but Cr₂O₃ at 3.4 times.", "An element's sites are numbered in the order in which the structure lists them.", "Wavevectors q are in the reciprocal axes of the conventional cell.", "The remaining notes are on the crystal's structure and ground state.", "r²SCAN+U+rVV10 can choose the wrong magnetic order, or give one to a crystal that really has none."], "caution": "Some of these results are doubtful; see the notes after them.", "structure": {"cell": {"a": 10.276, "b": 8.555, "c": 11.997, "beta": 98.05}, "sites": [["Rb", "4e", 0, 0.0083, 0.25], ["Mo", "4c", 0.25, 0.25, 0], ["Br", "8f", 0.0273, 0.332, 0.9134], ["Br", "8f", 0.1752, 0.0297, 0.5166], ["Br", "8f", 0.1919, 0.3171, 0.1933]], "relaxed_in": "r²SCAN+U+rVV10 (U = 2.7 eV on Mo)", "starting_structure": "a calculated one from the Alexandria database"}, "values": {"conductivity_W_per_m_K": null}, "ground_state": {"method": "r²SCAN+U+rVV10", "program": "dft", "energy_above_hull_meV_per_atom": 112, "magnetic_order": "ferromagnetic", "kind_of_order_is_decided_in_this_method": false}, "notes_on_the_results": {"notes": ["The conductivity isn't settled, since in displacements as large as thermal motion's at 600 K the cubic forces are 37.4% of the harmonic ones, and we trust force constants of the lattice at rest only up to 30%. The fitted force constants give no imaginary phonon.", "Its phonons' widths are on average 19.3% of their frequencies, counting none as over 100%, where we trust this perturbation theory only up to 8%. The solution itself came to 0.25 W/(m K), as a mean over directions. That and the figures below may be far off, and count as no values. In our tests, crystals that were too anharmonic mostly came out at 0.4 to 0.9 times their measured conductivities, but CuI at 4 times. The force constants were fitted to the forces in 78 randomly displaced supercells, without the long-range forces of Born charges, for which the crystal's gap in r²SCAN+U+rVV10 is too narrow.", "By direction, the solution came to 0.28 W/(m K) along a, 0.23 along b and 0.24 along c.", "The heat capacity is 1.26 MJ/(m³ K). In displacements as large as classical thermal motion's, the cubic forces are 37% of the harmonic ones. The strongest bonds set that figure, which says little of a loosely held atom. Over all the modes, most of which carry little heat, the phonons' widths are on average 19.3% of their frequencies. Four-phonon collisions make 24% of the scattering of those that carry the heat.", "Half of the heat is carried by phonons below 19 cm⁻¹, and nine tenths below 118, in a spectrum that reaches 258 and whose widest gap runs from 131 to 155. Half is carried by free paths of over 1.6 nm, in modes that hold 1.8% of the heat capacity. Half is carried by phonons that are faster than 1.1 km/s, and half by those that live longer than 1.4 ps. These medians follow whichever modes still carry the heat, so more scattering can raise them.", "By frequency, in steps of 25 cm⁻¹ from zero, the shares of the heat are 64, 15, 6, 4, 1, 0, 1, 1 and 3%, with 4% above 225. By branch, counted from the lowest at each wavevector, the first 6 carry 24, 20, 17, 6, 5 and 1%, and the other 42 together 27%.", "These are the 8 modes with the largest shares of the heat on this mesh of 490 wavevectors, each with its number of equivalent wavevectors, its frequency, speed and lifetime, and their joint share: branch 3 at q = (0, 0, 1/5), ×2, 13 cm⁻¹, 2.2 km/s, 8.6 ps, 3.4%; branch 1 at q = (0, 0, 1/5), ×2, 3 cm⁻¹, 1.5 km/s, 9.9 ps, 1.9%; branch 3 at q = (1/7, 0, 0), ×2, 9 cm⁻¹, 1.8 km/s, 8.2 ps, 1.8%; branch 2 at q = (1/7, 1/7, 0), ×4, 7 cm⁻¹, 1.3 km/s, 7.8 ps, 1.7%; branch 3 at q = (1/7, 0, −1/5), ×2, 13 cm⁻¹, 1.8 km/s, 6.2 ps, 1.5%; branch 3 at q = (0, 1/7, 1/5), ×4, 15 cm⁻¹, 1.7 km/s, 3.7 ps, 1.5%; branch 3 at q = (0, 1/7, 0), ×2, 11 cm⁻¹, 1.8 km/s, 5.2 ps, 1.4%; branch 2 at q = (1/7, 1/7, −1/5), ×4, 10 cm⁻¹, 1.4 km/s, 5.0 ps, 1.3%. The modes nearest Γ also stand for the longer waves that the mesh misses, so their shares, and those of the lowest frequencies, depend on the mesh. The four-phonon rates are sampled at random, so the lifetime and share of a mode that is scattered mostly that way can be far off.", "It would be 13% higher without four-phonon scattering, the same with one isotope of each element, and 1% lower by relaxation times, which treat every collision as resisting the flow. Tunnelling between modes gives 69% of it, or 0.17 W/(m K), which is left out of the shares of the heat above. Our own correction for the longest sound waves, which phono3py's mesh samples poorly, gives 3% of the conductivity. In grains of 100 nm, whose walls scatter every phonon, it is 0.25 W/(m K), or 100% as much. That includes 0.17 W/(m K) of tunnelling, which was calculated again with the walls' scattering added to the modes' widths. Of the heat in those grains, tunnelling aside, half is carried below 19 cm⁻¹ and nine tenths below 127, and the lowest three branches carry 60%. With tunnelling, the conductivity within such a grain is 0.28 W/(m K) along a, 0.23 along b and 0.23 along c. Tunnelling isn't calculated again for the mean values without four-phonon scattering and with one isotope of each element, but is held at 0.17 W/(m K).", "By the fitted force constants, the lowest optical mode at Γ is 18 cm⁻¹, moving the atoms mostly along b, with 77% of its kinetic energy on Br (28% on Br2 and 25% on Br1) and 18% on Mo; and the lowest mode of the waves that double the cell, at q = (1/2, 1/2, 1/2), is 6 cm⁻¹, with 74% of its kinetic energy on Br (32% on Br1 and 23% on Br2), 13% on Mo and 13% on Rb. Under 40 cm⁻¹ the fit can be off by tens of cm⁻¹, and can hide a weak instability. A mode can be low because its atoms are heavy, so these shares needn't show which atom is held most loosely.", "At 600 K its phonons are strongly damped. Heat then also shifts their frequencies, which is left out, and can change the value by a third or more.", "In its harmonic spectrum, by frozen waves, a mode at Γ or on the zone's boundary is too soft, beside the calculation's noise, to be sure of its frequency or that it's real.", "The remaining notes are on the crystal's structure and ground state.", "The magnetic order is undecided, since the lowest states are too close to rank with confidence.", "The gap in r²SCAN+U+rVV10 may be too narrow, but a U on Mo or W can also open a gap in a crystal that is really a metal."]}, "run_times": {"this_property": ["Drawing of randomly displaced supercells: 1 s on 4 vCPUs (AMD EPYC).", "r²SCAN+U+rVV10 single point, 90 runs (spin-polarised): from 43 s (48 atoms, 12 k-points) to 9.9 min (80 atoms, 16 k-points) on 16 vCPUs, summing to 5.2 h.", "phono3py and FourPhonon, phonon Boltzmann transport with three-phonon scattering and randomly sampled four-phonon processes, after a fit of force constants to given forces (16 atoms, 490 three-phonon q-points): 6.9 min on 16 vCPUs (Intel Xeon).", "Together these used 86 vCPU-hours."]}}